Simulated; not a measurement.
{"formula": "CsSnI3", "space_group": "Pnma", "property": "the gap and the moments in a hybrid functional", "method": {"name": "a hybrid functional, starting from the crystal as relaxed in r²SCAN+rVV10", "program": "dft", "settings": {"hybrid": "r2SCAN0"}, "run_in": "r²SCAN0", "as_run": ["The DFT code calculated the crystal as relaxed in r²SCAN+rVV10, with no atom moved, in r²SCAN0, which has 25% exact exchange at every range, with the rest of exchange and correlation from r²SCAN."], "in_general": "Bands and any moments are made self-consistent in the hybrid from the ground state's magnetic order, with atoms held and without spin–orbit coupling. The less a crystal screens, the more exact exchange it needs. In our tests against 125 nonmagnetic solids' measured gaps, HSE06 was mostly nearer where PBE0 gave under 5 eV, which averaged 0.5 too wide. PBE0 was nearer above. Beyond 6.5 eV both fell short. The DFT code gives the levels and the moments, and our own scripts find the band edges among them.", "caveats": ["Spin–orbit coupling, which is left out, may narrow this gap. In our tests on 207 iodides, pooled over methods from PBE and r²SCAN to hybrids and G₀W₀, it took 0.2 eV off the gap in the median, and up to 0.5.", "Two forms have this group. This is the black perovskite, and the yellow form is calculated apart."]}, "notes": ["The DFT code calculated the crystal as relaxed in r²SCAN+rVV10, with no atom moved, in r²SCAN0, which has 25% exact exchange at every range, with the rest of exchange and correlation from r²SCAN."], "structure": {"cell": {"a": 8.816, "b": 12.326, "c": 8.381}, "sites": [["Cs", "4c", 0.07, 0.25, 0.526], ["Sn", "4a", 0, 0, 0], ["I", "4c", 0.0018, 0.25, 0.0623], ["I", "8d", 0.1992, 0.5311, 0.3055]], "relaxed_in": "r²SCAN+rVV10", "starting_structure": "a calculated one from the Materials Project"}, "values": {"band_gap_by_r²SCAN0_in_eV": 1.73}, "notes_on_the_results": {"notes": ["Band gap (r²SCAN0): 1.73 eV, direct, at Γ. Spin–orbit coupling, which is left out, may narrow this gap. In our tests on 207 iodides, pooled over methods from PBE and r²SCAN to hybrids and G₀W₀, it took 0.2 eV off the gap in the median, and up to 0.5. r²SCAN+rVV10's own gap is 0.81 eV, and direct."]}, "run_times": {"this_calculation": ["r²SCAN0 single point (20 atoms, 12 k-points): 26 s on 32 vCPUs (AMD EPYC).", "r²SCAN0 single point with band energies (20 atoms, 12 k-points, bands at 4 k-points): 48 s on 32 vCPUs (AMD EPYC).", "Together these used 39 vCPU-minutes."]}}